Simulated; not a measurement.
{"formula": "NaBaP3O9", "space_group": "P2_12_12_1", "property": "point defect", "of": {"defect": "N on O's site", "site": ["O", "4a", 0.0816, 0.4028, 0.7766]}, "method": {"name": "HSE06 supercell at one k-point, with the atoms held where r²SCAN left them after a search in PBEsol, and corrected for its size", "program": "VASP 6.6.1, with our DFT code for the band gap and the permittivities, and pydefect 0.10.1 for the correction"}, "notes": ["Only the nearest neighbours are listed, so longer bonds may be left out.", "The remaining notes are on the crystal's structure and ground state.", "The gap in r²SCAN is typically 20 to 30% too narrow, by our tests."], "caution": "Some of these results are doubtful; see the notes after them.", "values": {"host_band_gap_eV": 7.45, "stable_charges": [0, -1], "transition_levels": [{"charges": "0/-1", "above_valence_band_eV": 2.38, "below_conduction_band_eV": 5.08}]}, "structure": {"cell": {"a": 5.773, "b": 11.09, "c": 12.32}, "sites": [["Na", "4a", 0.102, 0.0245, 0.3647], ["Ba", "4a", 0.0965, 0.3925, 0.4176], ["P", "4a", 0.09, 0.2996, 0.6854], ["P", "4a", 0.1022, 0.6512, 0.6438], ["P", "4a", 0.115, 0.9121, 0.6292], ["O", "4a", 0.0106, 0.0611, 0.9275], ["O", "4a", 0.0218, 0.999, 0.5481], ["O", "4a", 0.0846, 0.1805, 0.7593], ["O", "4a", 0.0816, 0.4028, 0.7766], ["O", "4a", 0.1062, 0.7785, 0.58], ["O", "4a", 0.1224, 0.8038, 0.8846], ["O", "4a", 0.1576, 0.062, 0.1807], ["O", "4a", 0.169, 0.3741, 0.1943], ["O", "4a", 0.1845, 0.6931, 0.1271]], "relaxed_in": "r²SCAN", "starting_structure": "a measured one from the Crystallography Open Database"}, "ground_state": {"method": "r²SCAN", "program": "our DFT code", "energy_above_hull_meV_per_atom": 0, "magnetic_order": "none"}, "notes_on_the_results": {"notes": ["Charges from +1 to −1 were calculated, in a supercell of 112 atoms whose images lie 11.5 Å apart. There, at one mean-value k-point, away from Γ, VASP relaxed eleven defect structures with PBEsol, and then, with r²SCAN, the best at each charge that the defect held. A relaxation stops, often at its first step in the second functional, once it is predicted to gain under 4 meV more in the first or 8 meV in the second, and that gain is counted. One that runs out of steps may have up to 50 meV left. The size correction (after Kumagai and Oba) uses a static permittivity of 5.9 to 6.4 by axis. Of three sites it is on the one that is lowest at a charge of −1, by 1.48 and 1.92 eV in PBEsol. Its other charges were started only there, and on another site its levels may differ. Of the nine sites that O has, only three were calculated.", "VASP then ran HSE06 on three of the defect's structures and on the perfect cell, with the atoms held. Those are the states that were stable in r²SCAN or might become so, and the hybrid hasn't tested any other charge. The valence-band top is the perfect cell's highest level, moved by r²SCAN's step from its k-point to the true top, and the gap of 7.5 eV is HSE06's by our DFT code.", "As the Fermi level rises through the gap, the defect's charge goes from 0 to −1. (0/−1) lies 2.38 eV above the valence-band top and 5.08 eV below the conduction-band bottom. No positive state was found to be stable in the gap (though the crossing (+1/0) lies only 0.22 eV inside the valence band).", "Counting from the valence-band top, the study from r²SCAN's energies, in the same gap, has (+1/0) at 0.41 eV; (0/−1) at 2.51 eV.", "At a charge of −1, it has 2 P at 1.60 Å, where O had 2 P at 1.62 Å. At a charge of 0, with one unpaired electron and 65% of the atoms' spin on one N, it has 2 P at 1.65 Å, where O had 2 P at 1.62 Å.", "At a charge of +1, HSE06 leaves a force of 1.4 eV/Å, net of any in the perfect cell, on an atom of a localised state that misses being stable by 0.22 eV, so that state might gain up to some tenths of an eV by relaxing.", "HSE06 often makes so wide a gap too narrow, by a few tenths of an eV or, in the widest, by over 2 eV, so levels may lie further from one edge or both than is given, and one just inside the true gap may be missed."], "on_the_method": {"known_error": "Only two deep acceptors' levels were checked, which were 0.06 and 0.13 eV deeper than measured."}}, "run_times": {"this_property": ["Our DFT code, r²SCAN single point (56 atoms, 12 k-points): 51 s on 4 vCPUs (AMD EPYC).", "Our DFT code, HSE06 single point with band energies (56 atoms, 8 k-points, bands at 2 k-points): 4.3 min on 32 vCPUs (AMD EPYC).", "Our DFT code, r²SCAN single point with band energies (56 atoms, 45 k-points, bands at 4 k-points): 24 s on 16 vCPUs (AMD EPYC).", "Our DFT code, r²SCAN DFPT Γ-point phonons, permittivity and Born charges with their ground state (56 atoms, 12 k-points, further k-points of its own for the field's response): 4.7 min on 16 vCPUs (AMD EPYC).", "pydefect, finite-size charge corrections, 12 runs: 2 to 3 s each on 4 vCPUs (AMD EPYC), summing to 34 s.", "Its runs, timed or not, include those on the perfect crystal, and the semilocal search for the defect's structures."]}}